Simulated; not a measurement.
{"formula": "HfNbAu", "space_group": "P4/nmm", "property": "optical response and colour of a metal", "method": {"name": "r²SCAN", "program": "dft", "known_error": "In our tests on 21 metals, its reflectance near 633 nm missed the measured one by 4 percentage points in the median, but by 19 to 28 in copper, TiN and AuAl₂, and in an earlier test by 38 in VN."}, "notes": ["The spectrum is that of independent particles, without local fields or spin–orbit coupling. The free electrons' damping isn't calculated, but taken as 0.1 eV. The transitions between bands are smeared by 0.1 eV, and their lifetimes, which would smooth peaks and dips, are left out.", "A reflectance is a flat surface's at normal incidence, and the colour is that of its mirror reflection in daylight. They and ε are means over polarisations. The film is free-standing and has that mean ε, and the sunlight is AM1.5G. The sphere is far smaller than the wavelength, and a value for a range is a mean over photon energy. The dip is the lowest clear local minimum from 390 to 750 nm, and its place is only rough.", "r²SCAN puts the filled d bands of Au too high, so any transitions from them begin too low, in a true metal by some tenths of an eV.", "The lowest plasmon is taken as the first energy at which ε₁ rises through zero with an ε₂ under 2, or under 5 if that zero is sharp. The strongest peak of energy loss can lie far higher. Over 8 eV ε₁ often grazes zero, so the plasmon can be many eV wide, and another zero could have counted. Its energy hasn't been tested against measurement."], "structure": {"origin_choice": 2, "cell": {"a": 3.452, "c": 9.5}, "sites": [["Hf", "2c", 0.25, 0.25, 0.2389], ["Nb", "2c", 0.25, 0.25, 0.5757], ["Au", "2c", 0.25, 0.25, 0.9148]], "relaxed_in": "r²SCAN", "starting_structure": "a calculated one from the Alexandria database"}, "values": {"unscreened_plasma_energy_of_free_electrons_eV": 4.69, "least_unscreened_plasma_energy_over_polarisations_eV": 3.71, "polarisation_of_plasmon_and_onset": "across c", "lowest_plasmon_eV": 12.21, "interband_onset_eV": null, "reflectance_percent": {"450 nm": 51, "550 nm": 49, "633 nm": 48, "650 nm": 48}, "permittivity_at_633_nm": {"ε1": 6.9, "ε2": 18}, "dip_in_reflectance": {"wavelength_nm": 600, "reflectance_percent": 48}, "interband_ε2": {"0.5 eV": 36, "0.75 eV": 30, "1 eV": 23, "1.25 eV": 22, "1.5 eV": 20, "2 eV": 18, "3 eV": 22, "5 eV": 13}, "colour_CIELAB": {"L*": 76, "a*": -1, "b*": -2, "C*": 3}, "sunlight_absorbed_by_an_opaque_piece_percent": 45, "daylight_through_a_10_nm_film_percent": 22, "width_of_hyperbolic_range_eV": 0.0, "absorption_of_a_small_sphere_in_water_um2_per_um3": {"400 to 700 nm": 11, "700 to 1350 nm": 5.9}, "mean_interband_ε2_from_800_to_2500_nm": 25}, "ground_state": {"method": "r²SCAN", "program": "dft", "energy_above_hull_meV_per_atom": 9, "magnetic_order": "none"}, "notes_on_the_results": {"notes": ["The free electrons' plasma energy is 4.69 eV (5.1 across c and 3.7 along c). The plasmon is given for light polarised across c, where the crystal conducts best. That polarisation's ε₁ first rises through zero at 1.25 eV, but with an ε₂ of 20 that is too damped to count as a plasmon. The lowest zero that is sharp, or has little loss, is the plasmon at 12.21 eV.", "Up to 8 eV, the mean ε₂ of the transitions between bands has a local peak of 22 at 2.9 eV. For light polarised across c, the ε₂ of the transitions between bands is already over 1 at 0.3 eV, the lowest energy that is looked at, so no onset is given. A clear window, in which it stays under 1 just above the plasmon, is looked for only where the plasmon lies under 5 eV.", "At 633 nm, depending on the polarisation, it reflects 50% across c and 44% along c, a contrast of 6 points.", "The absorption of a small sphere of it in water has no strong, clear peak between 0.5 and 5 eV, but rises to 42 μm² per μm³ by 5 eV. The sphere's plasmon needs ε₁ near −3.5 and a small ε₂.", "From 0.58 eV to 1.24 eV, ε₁ is negative for one polarisation and positive for another, and that is the widest of several such stretches. But to count as hyperbolic it has to be larger in size than ε₂ in both, and no such range is 0.05 eV wide. Within that stretch it comes nearest at 0.98 eV, where ε is −12 + 21i across c and 10 + 34i along c."]}, "run_times": {"this_property": ["r²SCAN single point with independent-particle optics (6 atoms, 486 k-points, 114 bands, k·p interpolation between the k-points): 1.7 min on 4 vCPUs (Intel Xeon)."]}}